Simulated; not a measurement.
{"formula": "CrTiF6", "space_group": "P-1", "property": "shifts of the vibrations at Γ with pressure", "method": {"name": "harmonic modes at Γ, from force constants by displacements in r²SCAN+U, in cells with 2% less and more volume, with the shape and atoms relaxed, in the same magnetic order", "program": "The DFT code, with our own scripts for the modes and their slopes", "known_error": "We haven't tested a magnet's slopes against measurement, but in 14 insulators without moments, half of 62 measured slopes, all under 10 cm⁻¹ per GPa, were met within 0.4."}, "notes": ["A Grüneisen parameter is −d ln ν/d ln V, and a slope is that times the frequency over the bulk modulus, both at zero pressure and 0 K.", "In our tests, two codes' Grüneisen parameters differed by up to 0.15 for lines above 170 cm⁻¹, and mostly by up to 0.4 for those from 90 to 150, and none under 90 was compared. For a line near 90 cm⁻¹ that pressure softens fast, they were −5.9 and −4.4.", "Polar modes are taken at their transverse frequencies.", "The cell's angles change too, so the axes' changes needn't add up to the volume's.", "The remaining notes are on the crystal's structure and ground state.", "In our tests on five chlorides and bromides, the gap in r²SCAN with a U was up to 1.5 eV too narrow. We have tested no fluoride, whose gap may be several eV too narrow.", "r²SCAN+U can choose the wrong magnetic order, or give one to a crystal that really has none.", "With a U, an order of the d orbitals can distort a crystal far more than it really does."], "structure": {"cell": {"a": 4.994, "b": 5.044, "c": 5.373, "alpha": 90.02, "beta": 117.6, "gamma": 119.23}, "sites": [["Cr", "1a", 0, 0, 0], ["Ti", "1g", 0, 0.5, 0.5], ["F", "2i", 0.1145, 0.873, 0.7461], ["F", "2i", 0.125, 0.7521, 0.241], ["F", "2i", 0.4903, 0.3572, 0.2376]], "relaxed_in": "r²SCAN+U (U = 1 eV on Cr and 1.4 eV on Ti)", "starting_structure": "a calculated one from the Open Quantum Materials Database"}, "values": {"highest_mode_slope_cm-1_per_GPa": -2.2, "highest_mode_gruneisen_parameter": -0.09, "least_gruneisen_parameter_of_modes_from_50_cm-1": -0.16, "modes": [{"frequency_cm-1": 114, "symmetry": "Ag", "allowed_in": "Raman", "gruneisen_parameter": 4.4, "slope_cm-1_per_GPa": 18.8, "kinetic_energy_and_motion": "F 100%"}, {"frequency_cm-1": 125, "symmetry": "Ag", "allowed_in": "Raman", "gruneisen_parameter": 3.9, "slope_cm-1_per_GPa": 18.2, "kinetic_energy_and_motion": "F 100%"}, {"frequency_cm-1": 186, "symmetry": "Au", "allowed_in": "infrared", "gruneisen_parameter": -0.16, "slope_cm-1_per_GPa": -1.1, "kinetic_energy_and_motion": "F 92%"}, {"frequency_cm-1": 193, "symmetry": "Au", "allowed_in": "infrared", "gruneisen_parameter": 0.01, "slope_cm-1_per_GPa": 0.1, "kinetic_energy_and_motion": "F 95%"}, {"frequency_cm-1": 228, "symmetry": "Au", "allowed_in": "infrared", "gruneisen_parameter": 0.84, "slope_cm-1_per_GPa": 7.2, "kinetic_energy_and_motion": "F 82%"}, {"frequency_cm-1": 231, "symmetry": "Ag", "allowed_in": "Raman", "gruneisen_parameter": 2.79, "slope_cm-1_per_GPa": 24.3, "kinetic_energy_and_motion": "F 100%"}, {"frequency_cm-1": 256, "symmetry": "Au", "allowed_in": "infrared", "gruneisen_parameter": 0.05, "slope_cm-1_per_GPa": 0.5, "kinetic_energy_and_motion": "F 65%, Ti 24%"}, {"frequency_cm-1": 264, "symmetry": "Au", "allowed_in": "infrared", "gruneisen_parameter": 0.05, "slope_cm-1_per_GPa": 0.5, "kinetic_energy_and_motion": "F 53%, Ti 26%, Cr 21%"}, {"frequency_cm-1": 268, "symmetry": "Au", "allowed_in": "infrared", "gruneisen_parameter": 0.28, "slope_cm-1_per_GPa": 2.8, "kinetic_energy_and_motion": "F 57%, Cr 23%, Ti 20%"}, {"frequency_cm-1": 272, "symmetry": "Ag", "allowed_in": "Raman", "gruneisen_parameter": 0.68, "slope_cm-1_per_GPa": 6.9, "kinetic_energy_and_motion": "F 100%"}, {"frequency_cm-1": 291, "symmetry": "Ag", "allowed_in": "Raman", "gruneisen_parameter": 0.92, "slope_cm-1_per_GPa": 10.0, "kinetic_energy_and_motion": "F 100%"}, {"frequency_cm-1": 303, "symmetry": "Ag", "allowed_in": "Raman", "gruneisen_parameter": 0.84, "slope_cm-1_per_GPa": 9.6, "kinetic_energy_and_motion": "F 100%"}, {"frequency_cm-1": 393, "symmetry": "Ag", "allowed_in": "Raman", "gruneisen_parameter": 0.73, "slope_cm-1_per_GPa": 10.8, "kinetic_energy_and_motion": "F 100%; stretches Cr–F and Ti–F"}, {"frequency_cm-1": 417, "symmetry": "Au", "allowed_in": "infrared", "gruneisen_parameter": 0.42, "slope_cm-1_per_GPa": 6.6, "kinetic_energy_and_motion": "Ti 39%, Cr 35%, F 26%; stretches Ti–F"}, {"frequency_cm-1": 429, "symmetry": "Au", "allowed_in": "infrared", "gruneisen_parameter": 0.43, "slope_cm-1_per_GPa": 7.0, "kinetic_energy_and_motion": "Ti 40%, F 33%, Cr 27%; stretches Ti–F"}, {"frequency_cm-1": 437, "symmetry": "Au", "allowed_in": "infrared", "gruneisen_parameter": 0.67, "slope_cm-1_per_GPa": 11.0, "kinetic_energy_and_motion": "Ti 46%, Cr 35%, F 19%; stretches Ti–F"}, {"frequency_cm-1": 498, "symmetry": "Ag", "allowed_in": "Raman", "gruneisen_parameter": 0.16, "slope_cm-1_per_GPa": 3.0, "kinetic_energy_and_motion": "F 100%; stretches Cr–F and Ti–F"}, {"frequency_cm-1": 501, "symmetry": "Au", "allowed_in": "infrared", "gruneisen_parameter": 0.29, "slope_cm-1_per_GPa": 5.5, "kinetic_energy_and_motion": "F 74%, Cr 23%; stretches Cr–F"}, {"frequency_cm-1": 512, "symmetry": "Au", "allowed_in": "infrared", "gruneisen_parameter": 0.24, "slope_cm-1_per_GPa": 4.6, "kinetic_energy_and_motion": "F 75%, Cr 19%; stretches Cr–F and Ti–F"}, {"frequency_cm-1": 517, "symmetry": "Au", "allowed_in": "infrared", "gruneisen_parameter": 0.3, "slope_cm-1_per_GPa": 5.8, "kinetic_energy_and_motion": "F 71%, Cr 27%; stretches Cr–F"}, {"frequency_cm-1": 605, "symmetry": "Ag", "allowed_in": "Raman", "gruneisen_parameter": -0.09, "slope_cm-1_per_GPa": -2.2, "kinetic_energy_and_motion": "F 100%; stretches Cr–F and Ti–F"}], "bulk_modulus_GPa": 27, "percent_change_of_axes_for_1_percent_of_volume": {"a": 0.53, "b": 0.54, "c": 0.1}}, "ground_state": {"method": "r²SCAN+U", "program": "dft", "energy_above_hull_meV_per_atom": 0, "magnetic_order": "antiferromagnetic"}, "notes_on_the_results": {"notes": ["A separate calculation of its harmonic spectrum, by frozen waves, found no imaginary mode at its own wavevectors.", "The remaining notes are on the crystal's structure and ground state.", "The crystal's relaxation began in space group R-3 with 8 atoms in the primitive cell, and didn't keep that symmetry."]}, "run_times": {"this_property": ["r²SCAN+U relaxation in a fixed cell, 9 runs (16 atoms, 200 k-points, spin-polarised): from 34 s (1 step) to 79 s (5 steps) on 16 vCPUs, summing to 7.8 min.", "r²SCAN+U finite-difference Γ-point phonons with their ground state, 3 runs (16 atoms, 72 k-points, spin-polarised): 6.2 to 8.8 min each on 16 vCPUs, summing to 24 min.", "Together these used 8.4 vCPU-hours."]}}